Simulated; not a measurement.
{"film": "TiAl", "face": "γ-TiAl(110)", "precursor": "TiI4", "co_reactants": ["AlCl3", "H2"], "about": "A calculated cycle of thermal atomic layer deposition (ALD), in growth on one face of the film itself, so it says nothing of nucleation on another material. Its values are calculated, and use a measurement only where they say so. The precursor and the process may never have been tried, and volatility wasn't calculated. * marks an adsorbed species, (g) a gas and (s) a solid. Formulas show which atoms are joined, and no multiple bonds.", "caveat": "In rev-vdW-DF2's tests of this slab with Cl, CO and an adatom, a finer k-mesh than the energies' moved an energy of adsorption by up to 0.02 eV (1.3%), a wider cell (where the site was the same) by 0.02 eV (1.4%), and more held layers by 0.09 eV (6.0%), where the percentages are of those energies' mean size. The film is taken to be this form of the crystal, though it may grow in another, or be amorphous. The clean slab has no moment in rev-vdW-DF2, but r²SCAN+rVV10 has a magnetic state that is 5 meV an atom lower, which isn't used.", "series": ["Thermal ALD on γ-TiAl(110) with AlCl3 and then H2, in which the metal's precursor changes", "Thermal ALD on γ-TiAl(110) from TiI4, in which the co-reactant changes", "Thermal ALD from TiI4 and AlCl3 and then H2, in which the film or its face changes"], "conditions": "TiI4 at 10 Pa for 2 s, then AlCl3 at 100 Pa for 10 s, then H2 at 100 Pa for 10 s, each followed by 5 s in vacuum. Single AlCl3 units are in equilibrium with larger molecules, which are taken to land as such units with no barrier.", "method": {"slab": "The slab was cut from the crystal at rev-vdW-DF2's lattice (a = 2.808, c = 4.064 Å), and is 8.4 Å thick, with its lowest 57% of atoms held and Al outermost. Its indices are those of the usual four-atom cell, whose a is √2 times that one. In rev-vdW-DF2 it had the lowest surface energy, by only 1 to 3%, of 8 endings of 5 low-index faces that aren't polar, each in its smallest cell, at chemical potentials midway between those of the film's equilibria with its two neighbouring solids.", "dft": "Plane-wave PAW DFT in our DFT code. Each adsorbed fragment and each step was calculated alone on a slab about 11 to 14 Å wide. Learned potentials proposed poses and paths, and rev-vdW-DF2 gave the structures and the adsorbates' harmonic vibrations. r²SCAN+rVV10, optB88-vdW and RPBE are single points on those. optB88-vdW is close kin to rev-vdW-DF2, so their agreement shows little. RPBE has no dispersion, and can leave a molecule unbound on those structures, which acts as a false barrier to its landing, so its kinetics means little for bulky precursors. r²SCAN+rVV10 would make this slab a magnet, so for states with a moment it ran without spin, and rev-vdW-DF2's change with spin was added. ", "network": "The steps were listed by rule: the loss of each ligand, the scissions of small fragments, chosen transfers of H and of ligands, and the ways to volatile products. A step outside that list may be faster. A metal complex or silane that any of our cycles doses is taken only in the pose in which it lands, even where a step makes it on the face. Some have a form that is lower by 0.2 to about 2 eV, so such a step can be far too slow. The co-reactant by itself runs on all this cycle's steps, which depend on the precursor's ligands, so its own deposit, and whether growth counts as self-limited, can differ greatly between cycles on one face.", "rates": "Harmonic transition-state theory, on the adsorbates' own modes less a saddle's lowest, with those under 50 cm⁻¹ raised to that, and ideal gases with their full entropy. There's no tunnelling, and equivalent paths count once. Diffusion and a molecule's landing in its adsorbed state are assumed to have no barrier. An atom joins or leaves a solid, with no barrier, as a bare adatom. On a flat face a lone one usually lies well above the solid, so the last ligand may leave more easily at a real step or island. A metal atom can also do so with one of the face's O, as at a kink, and in a further run with one halogen. Either can give etching, which may or may not be real. Where DFT's layers of a compound film's own elements, or of Al or Zn, gather into islands, atoms also pass straight between those and the solids, which can speed etching as well as growth, though a step's values are a lone adatom's. Other atoms first have to leave theirs.", "simulation": "Our own mean-field rate equations, with 15 sites a nm² and nothing fitted to measurements, ran from the clean face for up to 100 cycles. Residues can go on building up for thousands, so even a growth that isn't marked as still changing may later fall, or stop. By-products never return, one with a metal, Si or B but no C or H leaves no faster than its vapour pressure in that functional allows (where it isn't also a reactant, and the calculated solids and 100 Pa of O2 can make it up; RPBE's is often many powers of ten above the others', and can give false etching), and the face keeps its structure. In a cycle, residues stay on top and block the face, and a solid that their chemical potentials favour is only noted. The precursor was also run by itself, on the steps that all its cycles on this face share, and once more with its metal's carbides, nitrides, oxides and phosphides free to grow and one atomic layer of the film within reach. Any carbon of its own can also become graphite, with no barrier, in a third such run, and in no other. In those three its own O, and its N except on a nitride, are crowded as its other fragments are. No other solid has a surface of its own, so the model can miss the growth of an oxide that ends a real window. The cycles ended sooner only where they repeated exactly, or were very slow to integrate. Any others are marked as still changing if their deposit varied by over 5% plus 0.005 atoms a nm² in the last 30, unless they swing. A swing's mean can depend on the time steps. The metal and each calculated compound of the film's two elements can grow, with no barrier to nucleation or to mixing, though a bare metal atom reaches a compound only through its pure solid, and one atomic layer of the earlier film can react in each cycle, or in the whole of a reactant's run by itself. Many windows rest on that depth. Bare foreign adatoms that are under 1e-20 a site name no solid, unless the face also holds islands of them, or bare carbon chains. A gas whose solids weren't calculated is assumed to have another halide's vapour pressure: TiI3 takes TiBr3's. In rev-vdW-DF2 at 300 °C, 37 pairs of one metal's like chlorides, bromides and iodides, of which at least one was under 100 Pa, differed by a mean 0.8 powers of ten (6% of the free energy of vaporisation), and Mo's and Rh's fluorides by up to 4.", "crowding": "A fragment's binding weakens as in DFT's layers of it, or of one with the same two or more atoms other than H, and steeply beyond the densest, which a small cell can make too sharp for a large ligand. Any other, and NH3, is raised by the layer's spreading pressure times its van der Waals footprint, and if it's volatile by at most its binding. Any attraction in DFT's layers is left out, unless single atoms gather into islands. A gas with a calculated vapour pressure counts as volatile above 1e-4 Pa, a sharp switch that can itself start or stop the growth. Only this cycle's own layers lend their curves, so another cycle on this face may crowd the same fragment differently. A molecule that may lie on top of the layer takes almost no room, so one that evaporates slowly can pile up past a layer. A metal complex's saddle is raised as its reactants are, and any other by the mean of its two sides. There are no hydrogen bonds between unlike species, so NH3 and H2O are hindered too much. In 5678 of our rev-vdW-DF2 calculations of a fragment or a saddle in a layer of another, made after this rule was chosen, the mean rise was 0.52 eV, and 0.80 eV by this rule, whose mean error was 0.50 eV (77% of the rises' mean size). 40% of those layers were of O, CO, Cl or F, and 75% on pure metals. A full layer can jam, since a step's products need their whole size in it, which can give a false lack of growth. Growth can be very sensitive to those sizes: making one residue 7% smaller cut one cycle's a hundredfold, and giving fragments that differ only in H their own sizes, in place of one, moved some onsets by over 200 K, in several functionals alike. The model also assumes that H crowds only H, that bare metal atoms crowd only each other, that a co-reactant's own O, N, halogen, Si, B, Al or Zn species crowd only each other (but for O beside a halide or oxide precursor), and that all the rest crowd each other. In DFT's layers those groups do crowd each other. The assumption stands in for a real layer's defects and for reactions on top of it, so the groups' amounts can add up to more than a real face holds. One further run has a single group."}, "checks_against_measurements": ["This model missed our pass mark against published processes (70% of each outcome right, and temperatures within 50 K, better than guessing their median and 75% in order). So did an earlier version, whose cases guided its changes. It ran at its own doses, on flat faces, and is fitted to no case, but wasn't built blind to any. Growth counted, self-limited or not, at any temperature that the paper tried, unless one foreign solid stayed favoured. The figures are rev-vdW-DF2's. Its new cases are too few for a pass. Of 6 processes that grew the metal, it grew it in 3, but all of those are just old cases with one more dose. In 6 that grew an oxide or a nitride, it grew no metal, but nothing else either. For 7 precursors, its temperatures of decomposition were a mean 219 K from the published ones (42% of the absolute temperature; +162 K with its sign), or 120 K (23%; +40 K) if their carbon can become graphite, against 85 K for guessing their median. Many of the published ones are only upper bounds, and one is disputed. On the old cases, which are no test of the changes, it grew the metal in 19 of the 24 that did (RPBE in 4, and rev-vdW-DF2 in 2 if every adsorbate crowds every other), and wrongly in 3 of the 11 that didn't. It was off by 78 K (16%; +58 K) in 18 lowest reported temperatures of growth, against 47 K for guessing, and by 267 K (50%; +255 K) in 8 of decomposition, or 126 K (24%; +37 K) with graphite, against 86 K. Temperatures outside 50 to 650 °C count as those ends, and without graphite 9 of the 15 precursors didn't decompose below 650 °C. Most of the processes that grew the metal burn the ligands of Ru, Rh or Ir, and none confirms the model's growth from a chloride, or of a silicide or an aluminide.", "Against the tabulated enthalpies of 26 whole reactions of 12 precursors (halides, carbonyls and RuO₄), for each molecule of precursor, the mean absolute error was 1.57 eV (47% of the mean size) in rev-vdW-DF2, 1.59 (47%) in r²SCAN+rVV10, 1.94 (57%) in optB88-vdW and 1.76 (52%) in RPBE. Every one was too far uphill in every method, so the methods' spread doesn't show this error. VASP repeated three of them in all but RPBE, and was a further 0.05 to 0.36 eV uphill (2% to 13% of the error). In rev-vdW-DF2, 93 differences between them of over 0.3 eV (5.1 on average) were 15% off, and 95% had the right sign. So rev-vdW-DF2 missed our pass mark (0.5 eV and 15%). For 3 that burn two precursors' ligands, the mean absolute error was 5.53 eV (8.9% of the mean size) in rev-vdW-DF2, 4.46 (7.1%) in r²SCAN+rVV10, 5.67 (9.1%) in optB88-vdW and 4.88 (7.8%) in RPBE. So rev-vdW-DF2 missed our pass mark (the same).", "Against 15 barriers of small molecules on Ru, Rh, Ir and NiAl, derived from measurements (three are those of functionals that match molecular beams, one of them RPBE), the mean absolute error was 0.41 eV (46% of the mean size) in rev-vdW-DF2, 0.50 (55%) in r²SCAN+rVV10, 0.35 (39%) in optB88-vdW and 0.16 (18%) in RPBE. On average rev-vdW-DF2 put the 7 from the gas 0.56 eV (77%) too low, the 5 splittings on the surface 0.29 eV (31%) too low and the 3 recombinations 0.28 eV (22%) too high. In rev-vdW-DF2, 29 differences between them of over 0.2 eV (0.87 on average) were 58% off, and 86% had the right sign. So rev-vdW-DF2 missed our pass mark (0.2 eV and 25%, with differences under 50% off and 85% right in sign). RPBE met it. Trends between faces are barely tested. No measured case had a halogen, a precursor or a large ligand, or was on Mo or a silicide.", "Against 9 binding energies of H, O and small molecules on Ru, Rh and Ir, derived from measurements, the mean absolute error was 0.33 eV (29% of the mean size) in rev-vdW-DF2, 0.49 (43%) in r²SCAN+rVV10, 0.33 (29%) in optB88-vdW and 0.29 (25%) in RPBE. In rev-vdW-DF2, all of them were too strong. RPBE's error is mostly that of NH₃ and two alkanes, which it binds too weakly or not at all. In rev-vdW-DF2, 7 differences between them of over 0.2 eV (0.61 on average) were 25% off, and 100% had the right sign. So rev-vdW-DF2 missed our pass mark (0.2 eV and 25%, with differences under 50% off and 85% right in sign). Trends between faces are barely tested. No measured case had a halogen, a precursor or a large ligand, or was on Mo or a compound."], "this_network": {"fragments": 37, "steps": {"with a saddle": 38, "with no saddle on their lowest proposed path": 5, "with an estimated top": 4, "dropped, since a fragment of theirs falls apart by itself": 2, "left out for want of a value": 2}, "layers": 6, "left_out": ["AlI* + H* → Al* + HI*", "TiI4* + H* → TiI3* + HI*"]}, "how_steps_are_given": "Each functional's list is the reaction energy and the barrier (electronic, in eV), and log10 of the rate constant per second at 200, 300 and 400 °C. All are for the bare face, and count from reactants that lie apart, so crowding changes them. A rate is the constant times each reactant's coverage, and a landing's is for one site at its dose's pressure. The bonds and the prefactor are rev-vdW-DF2's, and the prefactor goes with the electronic barrier at 300 °C. The lists of fastest steps rank only scissions, chosen transfers and desorption, and not additions or most other reverse steps, which may be faster.", "cycle": {"simulation": "rev-vdW-DF2's at 400 °C", "outcome": "etching; a dose converts or removes nearly all of the main solid within reach, so the amounts may depend on that assumed depth", "route": "A closed route for one unit of film, which doesn't run at any useful rate. It's pieced together from the commonest steps in any of that simulation's cycles, with a preference for taking up a co-reactant and for ordinary by-products.", "net": {"reaction": "21/10 [AlCl3]2(g) + TiI4(g) + 7/2 H2(g) → TiAl(s) + 14/5 AlCl2I(g) + 2/5 AlI3(g) + 7 HCl(g)", "electronic energy, and free energy at 200, 300 and 400 °C with each gas at 1 bar, in eV": {"rev-vdW-DF2": [9.72, 6.84, 6.26, 5.69], "r²SCAN+rVV10": [10.4, 7.52, 6.94, 6.37], "optB88-vdW": [10.38, 7.5, 6.92, 6.36], "RPBE": [8.69, 5.8, 5.23, 4.66]}, "agreement": "The functionals agree on the sign at 300 °C, where they differ by up to 1.71 eV, or 27% of its mean size.", "by_other_methods": {"about": "Enthalpy at 298 K, partly from measurement. The gases and the solid's free atoms are in each method, in Gaussians, with rev-vdW-DF2's vibrations. The atoms condense by their elements' measured enthalpies of sublimation (CRC Handbook, 2000), and a compound forms from its elements in rev-vdW-DF2. It has no spin–orbit coupling, whose lowering of a heavy atom would put deposition further downhill. No rate or simulation uses it. Against the tabulated enthalpies of 12 reductions of gaseous halides and oxides by H₂, the mean absolute error was 0.46 eV (20% of the mean size) in ωB97M-V, 0.55 (23%) in ωB97M(2) and 0.35 (15%) in CCSD(T). So ωB97M-V missed our pass mark (0.5 eV and 15%). On the 26 reactions by which the slabs' methods were checked, the mean absolute error was 0.72 eV (21% of the mean size) in ωB97M-V, 0.85 (25%) in ωB97M(2) and 0.32 (9.4%) in CCSD(T). On the 3 that burn ligands, the mean absolute error was 1.68 eV (2.7% of the mean size) in ωB97M-V, 1.68 (2.7%) in ωB97M(2) and 0.32 (2.1%) in CCSD(T) (on the 1 that gave a value). No scored case had Rh or Ir.", "enthalpy_at_25_°C_eV": {"CCSD(T)": 9.52, "ωB97M-V": 8.7, "ωB97M(2)": 9.55}}}, "doses": [{"dose": "TiI4", "sum": "2/5 TiAl(s) + TiI4(g) → 2/5 AlI3(g) + 7/5 TiI2*", "steps": [{"step": "TiI4(g) → TiI4*", "rev-vdW-DF2": [-0.99, 0.0, 3.5, 3.5, 3.5], "r²SCAN+rVV10": [-0.96, 0.0, 3.5, 3.5, 3.5], "optB88-vdW": [-1.12, 0.0, 3.5, 3.5, 3.5], "RPBE": [-0.17, 0.0, 0.8, 0.7, 0.7]}, {"step": "TiI4* → TiI3* + I*", "note": "Its top is the highest of several saddles.", "rev-vdW-DF2": [-1.47, 0.13, 10.5, 10.8, 10.9], "r²SCAN+rVV10": [-1.61, 0.11, 10.7, 10.9, 11.1], "optB88-vdW": [-1.33, 0.17, 10.1, 10.5, 10.7], "RPBE": [-1.08, 0.22, 9.6, 10.0, 10.3], "bonds_at_the_saddle": "Ti–I 2.75 Å", "log10_prefactor": 11.9}, {"step": "TiI3* → TiI2* + I*", "rev-vdW-DF2": [0.22, 0.32, 8.8, 9.4, 9.8], "r²SCAN+rVV10": [0.24, 0.35, 8.5, 9.2, 9.6], "optB88-vdW": [0.19, 0.27, 9.4, 9.9, 10.2], "RPBE": [0.03, 0.13, 10.8, 11.1, 11.2], "bonds_at_the_saddle": "Ti–I 4.63 Å", "log10_prefactor": 12.2}, {"step": "TiAl(s) → Ti(s) + Al*", "times": "2/5", "reaction_energy_eV": {"rev-vdW-DF2": 1.06, "r²SCAN+rVV10": 1.22, "optB88-vdW": 1.03, "RPBE": 1.1}}, {"step": "Ti(s) → Ti*", "times": "2/5", "reaction_energy_eV": {"rev-vdW-DF2": 0.58, "r²SCAN+rVV10": 0.61, "optB88-vdW": 0.57, "RPBE": 0.46}}, {"step": "Al* + I* → AlI*", "times": "2/5", "rev-vdW-DF2": [-0.74, 0.03, 12.0, 12.1, 12.1], "r²SCAN+rVV10": [-0.89, 0.06, 11.7, 11.8, 11.9], "optB88-vdW": [-0.74, 0.03, 12.0, 12.0, 12.1], "RPBE": [-0.85, 0.0, 12.5, 12.4, 12.4], "bonds_at_the_saddle": "Al–I 3.29 Å", "log10_prefactor": 12.3}, {"step": "AlI* + I* → AlI2*", "times": "2/5", "rev-vdW-DF2": [-0.17, 0.05, 11.7, 11.8, 11.9], "r²SCAN+rVV10": [-0.19, 0.06, 11.6, 11.7, 11.8], "optB88-vdW": [-0.16, 0.05, 11.7, 11.8, 11.8], "RPBE": [-0.13, 0.12, 11.0, 11.2, 11.4], "bonds_at_the_saddle": "Al–I 3.24 Å", "log10_prefactor": 12.2}, {"step": "AlI2* + I* → AlI3(g)", "times": "2/5", "note": "No minimum was found for AlI3*, whose pieces stand for it.", "rev-vdW-DF2": [2.36, 2.36, -7.3, -3.2, -0.3], "r²SCAN+rVV10": [2.47, 2.47, -8.5, -4.1, -1.1], "optB88-vdW": [2.33, 2.33, -7.1, -2.9, -0.1], "RPBE": [1.45, 1.45, 4.8, 6.5], "log10_prefactor": 17.6}, {"step": "Ti* + I* → TiI*", "times": "2/5", "rev-vdW-DF2": [-0.83, 0.04, 11.7, 11.8, 11.8], "r²SCAN+rVV10": [-0.94, 0.05, 11.6, 11.7, 11.8], "optB88-vdW": [-0.84, 0.02, 12.0, 12.0, 12.0], "RPBE": [-0.87, 0.0, 12.3, 12.3, 12.3], "bonds_at_the_saddle": "Ti–I 5.29 Å", "log10_prefactor": 12.1}, {"step": "TiI* + I* → TiI2*", "times": "2/5", "rev-vdW-DF2": [-0.63, 0.09, 11.4, 11.6, 11.7], "r²SCAN+rVV10": [-0.74, 0.11, 11.2, 11.4, 11.6], "optB88-vdW": [-0.62, 0.12, 11.1, 11.3, 11.5], "RPBE": [-0.57, 0.29, 9.3, 9.8, 10.2], "bonds_at_the_saddle": "Ti–I 3.81 Å", "log10_prefactor": 12.4}]}, {"dose": "AlCl3", "sum": "21/10 [AlCl3]2(g) + 7/5 TiI2* → 7/5 TiAl(s) + 14/5 AlCl2I(g) + 7 Cl*", "steps": [{"step": "[AlCl3]2(g) → 2 AlCl3*", "times": "21/10", "rev-vdW-DF2": [-2.74, 0.0, 4.6, 3.9, 2.5], "r²SCAN+rVV10": [-2.81, 0.0, 4.7, 4.5, 3.7], "optB88-vdW": [-2.7, 0.0, 4.7, 4.1, 2.8], "RPBE": [-1.53, 0.0, 2.6, 1.1, 0.0]}, {"step": "AlCl3* → AlCl2* + Cl*", "times": "21/5", "rev-vdW-DF2": [0.16, 0.22, 10.5, 10.9, 11.2], "r²SCAN+rVV10": [0.22, 0.28, 9.9, 10.4, 10.8], "optB88-vdW": [0.18, 0.23, 10.3, 10.8, 11.1], "RPBE": [0.14, 0.25, 10.2, 10.6, 11.0], "bonds_at_the_saddle": "Al–Cl 3.12 Å", "log10_prefactor": 12.8}, {"step": "AlCl2* → AlCl* + Cl*", "times": "7/5", "rev-vdW-DF2": [0.24, 0.32, 9.2, 9.8, 10.2], "r²SCAN+rVV10": [0.27, 0.36, 8.8, 9.5, 10.0], "optB88-vdW": [0.24, 0.3, 9.4, 10.0, 10.4], "RPBE": [0.21, 0.3, 9.4, 10.0, 10.4], "bonds_at_the_saddle": "Al–Cl 3.42 Å", "log10_prefactor": 12.6}, {"step": "TiI2* → TiI* + I*", "times": "7/5", "rev-vdW-DF2": [0.63, 0.72, 4.9, 6.2, 7.1], "r²SCAN+rVV10": [0.74, 0.85, 3.5, 5.0, 6.1], "optB88-vdW": [0.62, 0.74, 4.6, 6.0, 6.9], "RPBE": [0.57, 0.86, 3.4, 5.0, 6.1], "bonds_at_the_saddle": "Ti–I 3.81 Å", "log10_prefactor": 12.5}, {"step": "AlCl* → Al* + Cl*", "times": "7/5", "rev-vdW-DF2": [0.84, 0.93, 2.5, 4.2, 5.4], "r²SCAN+rVV10": [1.01, 1.11, 0.6, 2.6, 4.1], "optB88-vdW": [0.84, 0.92, 2.6, 4.3, 5.5], "RPBE": [0.95, 1.04, 1.4, 3.3, 4.6], "bonds_at_the_saddle": "Al–Cl 3.69 Å", "log10_prefactor": 12.4}, {"step": "TiI* → Ti* + I*", "times": "7/5", "rev-vdW-DF2": [0.83, 0.88, 2.8, 4.5, 5.6], "r²SCAN+rVV10": [0.94, 0.99, 1.7, 3.5, 4.8], "optB88-vdW": [0.84, 0.86, 3.0, 4.6, 5.7], "RPBE": [0.87, 0.87, 3.1, 4.7, 5.8], "bonds_at_the_saddle": "Ti–I 5.29 Å", "log10_prefactor": 12.2}, {"step": "AlCl2* + I* → AlCl2I*", "times": "14/5", "rev-vdW-DF2": [-0.04, 0.06, 11.2, 11.3, 11.3], "r²SCAN+rVV10": [-0.06, 0.05, 11.2, 11.3, 11.4], "optB88-vdW": [-0.04, 0.06, 11.2, 11.3, 11.4], "RPBE": [0.03, 0.12, 10.5, 10.7, 10.9], "bonds_at_the_saddle": "Al–I 2.85 Å", "log10_prefactor": 11.8}, {"step": "AlCl2I* → AlCl2I(g)", "times": "14/5", "rev-vdW-DF2": [2.12, 2.12, -4.4, -0.7, 1.9], "r²SCAN+rVV10": [2.23, 2.23, -5.7, -1.7, 1.0], "optB88-vdW": [2.09, 2.09, -4.2, -0.5, 2.1], "RPBE": [1.25, 1.25, 4.8, 6.9, 8.4], "log10_prefactor": 17.9}, {"step": "Ti* → Ti(s)", "times": "7/5", "reaction_energy_eV": {"rev-vdW-DF2": -0.58, "r²SCAN+rVV10": -0.61, "optB88-vdW": -0.57, "RPBE": -0.46}}, {"step": "Ti(s) + Al* → TiAl(s)", "times": "7/5", "reaction_energy_eV": {"rev-vdW-DF2": -1.06, "r²SCAN+rVV10": -1.22, "optB88-vdW": -1.03, "RPBE": -1.1}}]}, {"dose": "H2", "sum": "7/2 H2(g) + 7 Cl* → 7 HCl(g)", "steps": [{"step": "H2(g) → H2*", "times": "7/2", "rev-vdW-DF2": [-0.05, 0.0, 5.8, 5.7, 5.7], "r²SCAN+rVV10": [-0.04, 0.0, 5.8, 5.7, 5.7], "optB88-vdW": [-0.06, 0.0, 5.8, 5.7, 5.7], "RPBE": [0.0, 0.0, 5.8, 5.7, 5.7]}, {"step": "H2* → 2 H*", "times": "7/2", "rev-vdW-DF2": [-1.09, 0.55, 4.8, 5.8, 6.5], "r²SCAN+rVV10": [-1.23, 0.55, 4.8, 5.8, 6.5], "optB88-vdW": [-1.04, 0.57, 4.6, 5.6, 6.3], "RPBE": [-0.81, 0.66, 3.6, 4.8, 5.6], "bonds_at_the_saddle": "H–H 0.78 Å", "log10_prefactor": 10.6}, {"step": "Cl* + H* → HCl*", "times": "7", "rev-vdW-DF2": [1.65, 1.72, -4.4, -1.3, 0.9], "r²SCAN+rVV10": [1.74, 1.82, -5.5, -2.2, 0.2], "optB88-vdW": [1.68, 1.77, -5.0, -1.7, 0.5], "RPBE": [1.41, 1.58, -3.0, -0.1, 1.9], "bonds_at_the_saddle": "Cl–H 1.45 Å", "log10_prefactor": 13.8}, {"step": "HCl* → HCl(g)", "times": "7", "rev-vdW-DF2": [0.25, 0.25, 11.6, 11.9, 12.1], "r²SCAN+rVV10": [0.24, 0.24, 11.6, 12.0, 12.2], "optB88-vdW": [0.27, 0.27, 11.3, 11.7, 11.9], "RPBE": [0.03, 0.03, 13.0, 13.1, 13.1], "log10_prefactor": 14.1}]}]}, "competing_reactions": {"fastest_steps_of_each_reactant_and_ligand": {"TiI4*": [{"step": "TiI4* + AlCl2* → AlCl2I* + TiI3*", "note": "Its top is the highest of several saddles.", "rev-vdW-DF2": [-1.51, 0.07, 11.2, 11.3, 11.4], "r²SCAN+rVV10": [-1.67, 0.05, 11.4, 11.5, 11.6], "optB88-vdW": [-1.37, 0.09, 11.0, 11.2, 11.3], "RPBE": [-1.05, 0.28, 9.0, 9.5, 9.8], "bonds_at_the_saddle": "Ti–I 2.73 Å, I–Al 4.42 Å", "log10_prefactor": 11.9}, {"step": "TiI4* + Al* → TiI3* + AlI*", "note": "Its top is the highest of several saddles.", "rev-vdW-DF2": [-2.21, 0.08, 11.1, 11.2, 11.3], "r²SCAN+rVV10": [-2.5, 0.06, 11.3, 11.4, 11.5], "optB88-vdW": [-2.07, 0.11, 10.7, 10.9, 11.1], "RPBE": [-1.93, 0.2, 9.8, 10.2, 10.5], "bonds_at_the_saddle": "Ti–I 2.68 Å, I–Al 4.38 Å", "log10_prefactor": 12.0}, {"step": "TiI4* + AlCl3* → AlCl3I* + TiI3*", "note": "Its top is the highest of several saddles.", "rev-vdW-DF2": [-0.82, 0.09, 10.9, 11.1, 11.2], "r²SCAN+rVV10": [-0.91, 0.08, 11.0, 11.2, 11.3], "optB88-vdW": [-0.79, 0.12, 10.6, 10.9, 11.0], "RPBE": [-0.58, 0.37, 7.9, 8.6, 9.1], "bonds_at_the_saddle": "Ti–I 2.67 Å, I–Al 4.64 Å", "log10_prefactor": 11.9}, {"step": "TiI4* → TiI4(g)", "rev-vdW-DF2": [0.99, 0.99, 7.0, 8.6, 9.7], "r²SCAN+rVV10": [0.96, 0.96, 7.3, 8.9, 10.0], "optB88-vdW": [1.12, 1.12, 5.6, 7.5, 8.8], "RPBE": [0.17, 0.17, 13.0, 13.1, 13.1], "log10_prefactor": 17.3}], "AlCl3*": [{"step": "TiI4* + AlCl3* → AlCl3I* + TiI3*", "values": "as above"}, {"step": "AlCl3* → AlCl2* + Cl*", "values": "as above"}, {"step": "AlCl3* → AlCl3(g)", "rev-vdW-DF2": [2.0, 2.0, -4.1, -0.6, 1.9], "r²SCAN+rVV10": [2.12, 2.12, -5.4, -1.6, 1.0], "optB88-vdW": [2.0, 2.0, -4.1, -0.5, 1.9], "RPBE": [1.22, 1.22, 4.2, 6.3, 7.7], "log10_prefactor": 17.0}], "H2*": [{"step": "H2* → H2(g)", "rev-vdW-DF2": [0.05, 0.05, 11.7, 11.6, 11.5], "r²SCAN+rVV10": [0.04, 0.04, 11.8, 11.7, 11.6], "optB88-vdW": [0.06, 0.06, 11.6, 11.5, 11.5], "RPBE": [0.0, 0.0, 12.2, 12.0, 11.9], "log10_prefactor": 12.0}, {"step": "H2* → 2 H*", "values": "as above"}, {"step": "H2* + I* → HI* + H*", "note": "Its top isn't a converged saddle, but is held where a learned potential's was.", "rev-vdW-DF2": [0.65, 1.57, -0.3], "r²SCAN+rVV10": [0.64, 1.63, -5.8, -2.8, -0.8], "optB88-vdW": [0.7, 1.56, -5.0, -2.2, -0.3], "RPBE": [0.77, 1.54, -4.8, -2.0, -0.1], "log10_prefactor": 11.5}]}, "the_precursor_alone": {"about": "One dose and purge of the precursor on the clean face at 400 °C, in rev-vdW-DF2's simulation.", "gases_given_off_less_taken_up_per_nm2": {"TiI4(g)": -9.5, "TiI3(g)": 9.4, "AlI3(g)": 0.77, "AlI(g)": 0.12}, "left_on_each_nm2": {"TiI2*": 2.1, "AlI*": 0.78, "TiI3*": 0.56, "AlI2*": 0.2, "Al*": 0.19, "I*": 0.11}, "one_of_its_routes": "1/6 TiAl(s) + TiI4(g) → 1/6 AlI3(g) + 7/6 TiI3(g)", "steps": [{"step": "TiI4(g) → TiI4*", "values": "as above"}, {"step": "TiI4* → TiI3* + I*", "values": "as above"}, {"step": "TiI3* → TiI3(g)", "times": "7/6", "rev-vdW-DF2": [3.09, 3.09, -14.1, -8.6, -4.7], "r²SCAN+rVV10": [3.0, 3.0, -13.2, -7.8, -4.0], "optB88-vdW": [3.04, 3.04, -13.5, -8.1, -4.3], "RPBE": [1.87, 1.87, -1.2, 2.1, 4.4], "log10_prefactor": 18.6}, {"step": "TiAl(s) → Ti(s) + Al*", "times": "1/6", "values": "as above"}, {"step": "Ti(s) → Ti*", "times": "1/6", "values": "as above"}, {"step": "Al* + I* → AlI*", "times": "1/6", "values": "as above"}, {"step": "AlI* + I* → AlI2*", "times": "1/6", "values": "as above"}, {"step": "AlI2* + I* → AlI3(g)", "times": "1/6", "values": "as above"}, {"step": "Ti* + I* → TiI*", "times": "1/6", "values": "as above"}, {"step": "TiI* + I* → TiI2*", "times": "1/6", "values": "as above"}, {"step": "TiI2* + I* → TiI3*", "times": "1/6", "rev-vdW-DF2": [-0.22, 0.1, 11.0, 11.2, 11.3], "r²SCAN+rVV10": [-0.24, 0.11, 10.9, 11.1, 11.3], "optB88-vdW": [-0.19, 0.07, 11.3, 11.5, 11.6], "RPBE": [-0.03, 0.1, 11.0, 11.2, 11.4], "bonds_at_the_saddle": "Ti–I 4.63 Å", "log10_prefactor": 12.1}]}, "by_thermodynamics": {"about": "Each reactant's most favourable overall reaction by itself or with the film, whatever its rate, among the calculated solids and this network's gases, by rev-vdW-DF2's free energy at 300 °C.", "TiI4": "none", "AlCl3": {"reaction": "4 TiAl(s) + AlCl3(g) → 5/2 TiAl2(s) + 3/2 TiCl2(s)", "electronic energy, and free energy at 200, 300 and 400 °C with each gas at 1 bar, in eV": {"rev-vdW-DF2": [-2.17, -0.99, -0.77, -0.54], "r²SCAN+rVV10": [-2.38, -1.2, -0.97, -0.75], "optB88-vdW": [-2.23, -1.05, -0.82, -0.59], "RPBE": [-0.63, 0.55, 0.78, 1.0]}, "agreement": "The functionals disagree on the sign at 300 °C, where they differ by up to 1.75 eV, or 210% of its mean size."}, "H2": {"reaction": "2 TiAl(s) + H2(g) → TiAl2(s) + TiH2(s)", "electronic energy, and free energy at 200, 300 and 400 °C with each gas at 1 bar, in eV": {"rev-vdW-DF2": [-1.23, -0.45, -0.31, -0.16], "r²SCAN+rVV10": [-1.34, -0.57, -0.42, -0.27], "optB88-vdW": [-1.23, -0.45, -0.31, -0.16], "RPBE": [-0.86, -0.08, 0.07, 0.22]}, "agreement": "The functionals disagree on the sign at 300 °C, where they differ by up to 0.49 eV, or 177% of its mean size."}}, "decomposition_in_the_gas": {"method": "Single points in Gaussian bases in our DFT code, on PBE0-D3(BJ) structures, for the single steps that a search with the learned potential OrbMol-v2 found likeliest. Saddles have transition-state theory's rates, and bonds that break without one a ceiling, from rejoining at every collision. The rates are for 10 Pa of the vapour in 100 Pa of N2, and are forward ones alone, so less is lost where the products rejoin. Surfaces, chains and routes of several steps aren't counted, and can be far faster. Against 5 measured rates of silanes' and aluminium alkyls' eliminations at high pressure, the rates were off by a mean factor of 18.1 in ωB97M-V, 19.8 in PBE0-D3(BJ) and 86.0 in r²SCAN-D4. As free-energy barriers, in ωB97M-V, 8 differences between them of over 0.2 eV (0.68 on average) were 29% off, and 100% had the right sign. So ωB97M-V missed our pass mark (tenfold, with differences under 50% off and 85% right in sign). No transition metal's rate was checked, nor the slowing at low pressure. These rates aren't in the simulation.", "TiI4": {"fastest_at_400_°C": "TiI4 → TiI3 + I", "doubts": ["Some of these results are doubtful; see the notes after them."], "log10 of a ceiling on the calculated channels' forward rate per second at 200, 300 and 400 °C": {"ωB97M-V": [-5.8, -2.7, -0.6], "PBE0-D3(BJ)": [-9.5, -5.7, -3.1], "r²SCAN-D4": [-12.3, -7.9, -4.9], "ωB97M(2)": [-12.8, -8.3, -5.2], "CCSD(T)": [-11.4, -7.2, -4.3]}, "notes_on_the_results": {"doubts": ["ωB97M-V's energy of TiI4 → TiI3 + I is 59 kJ/mol below CCSD(T)'s 280 (both electronic), so the main value is unsure."]}}, "AlCl3": {"fastest_at_400_°C": "AlCl3 → AlCl2 + Cl", "log10 of a ceiling on the calculated channels' forward rate per second at 200, 300 and 400 °C": {"ωB97M-V": [-40.4, -30.4, -24.0], "PBE0-D3(BJ)": [-38.6, -28.8, -22.6], "r²SCAN-D4": [-38.8, -29.1, -22.9], "ωB97M(2)": [-39.3, -29.6, -23.4], "CCSD(T)": [-39.3, -29.6, -23.4]}, "notes_on_the_results": {"doubts": ["The splitting of Al2Cl6 isn't counted as decomposition. In ωB97M-V, 0.134% of the formula units in 10 Pa are single AlCl3 at 100 °C, and 99.8% at 400 °C. The total lacks their reactions with each other, and the oligomers' own channels."]}}, "H2": {"fastest_at_400_°C": "H2 → 2 H", "log10 of a ceiling on the calculated channels' forward rate per second at 200, 300 and 400 °C": {"ωB97M-V": [-39.8, -31.6, -25.8], "PBE0-D3(BJ)": [-38.0, -30.1, -24.5], "r²SCAN-D4": [-39.4, -31.3, -25.6], "ωB97M(2)": [-39.8, -31.6, -25.8], "CCSD(T)": [-40.2, -31.9, -26.1]}}}}, "simulated_growth": {"about": "Simulated every 25 °C. Growth is the metal's atoms a nm² in the last cycle, and counts from 0.15. It's unlimited, as in chemical vapour deposition, if it's over 30 or if a dose of the precursor by itself still deposits over a quarter as much after 200 to 1,900 s of it, on the shared steps, which lack any traps or routes that this cycle's add. That deposit may then still be changing, by tenfold or more. What one reactant deposits otherwise is named at about that share, and etching is a net loss of the metal. Such rates assume an endless supply of gas. Self-limited growth needn't be saturated, since the cycle may clear the residues that stop a reactant by itself. A window is where growth is self-limited, the metal's share of the deposit is within 9 at.% of the film's, the precursor doesn't go on depositing with its residues, and no foreign solid is named. One is named only if it's favoured at the end of every dose (in unlimited growth, of the precursor's), among the elements and the incomplete set of compounds, nearly all binary, that were calculated. The face also has to hold over one atom a nm² of each of its foreign elements, even if only in whole ligands, so a solid may be favoured within a window too. Of several, the one that gains most for each of its atoms is named, though another may be more stable. All four functionals put every checked deposition from a halide, a carbonyl or RuO4 too far uphill, by about half of its enthalpy's mean size, so a lack of growth, or etching, may be false even where they agree.", "doubt": "TiI3 (which is assumed to be as volatile as TiBr3) leaves as fast as its vapour pressure in the model allows at 200 to 225 °C in r²SCAN+rVV10; 200 to 225 °C in optB88-vdW. That rate is an upper bound, and the pressure can be several powers of ten off, so any etching, onset or end of growth there is unsure. In rev-vdW-DF2 at 325 to 400 °C a dose converts or removes nearly all of the main solid in the one layer within reach, so with a deeper reach it might go on. Near or below the simulated amounts of Cl*, DFT's layers rebuild the face or react, so their saturation is unsure, and a real face may go on reacting.", "rev-vdW-DF2": {"outcomes": {"50 to 125 °C": "no growth of TiAl, with solid TiCl2 favoured", "150 to 175 °C": "no growth of TiAl", "200 to 300 °C": "etching", "325 to 650 °C": "etching; a dose converts or removes nearly all of the main solid within reach, so the amounts may depend on that assumed depth"}, "°C": [100, 150, 200, 250, 300, 350, 400], "Ti in a cycle": [0, -0.019, -0.16, -0.47, -1.6, -7.5, -7.5], "Al in a cycle": [0, -0.019, -0.16, -0.47, -1.6, -7.5, -7.5], "Ti from the precursor alone": [0, 0, -0.049, -0.032, "etches all within reach", "etches all within reach", "etches all within reach"], "at_175_°C_where_the_cycles_give_no_growth": {"left_on_each_nm2": {"H*": 4.6, "AlCl2*": 2.1, "TiI2*": 1.3, "TiCl4*": 0.7}}}, "r²SCAN+rVV10": {"°C": [100, 150, 200, 250, 300, 350, 400], "Ti in a cycle": [0, 0, -0.038], "Al in a cycle": [0, 0, -0.038], "Ti from the precursor alone": [0, 0, -0.082, "etches all within reach", "etches all within reach", "etches all within reach", "etches all within reach"]}, "optB88-vdW": {"outcomes": {"50 to 75 °C": "no growth of TiAl, with solid TiCl2 favoured", "100 to 125 °C": "no growth of TiAl, with solid Ti7Cl16 favoured", "150 to 175 °C": "no growth of TiAl", "200 to 250 °C": "etching", "275 to 650 °C": "etching; a dose converts or removes nearly all of the main solid within reach, so the amounts may depend on that assumed depth"}, "°C": [100, 150, 200, 250, 300, 350, 400], "Ti in a cycle": [0, -0.036, -0.32, -0.65, -6.9, -7.5, -7.5], "Al in a cycle": [0, -0.036, -0.32, -0.65, -6.9, -7.5, -7.5], "Ti from the precursor alone": [0, 0, -0.041, "etches all within reach", "etches all within reach", "etches all within reach", "etches all within reach"], "still_changing_in_the_last_cycle": "75 °C", "at_175_°C_where_the_cycles_give_no_growth": {"left_on_each_nm2": {"H*": 4.4, "AlCl2*": 1.7, "TiI2*": 1.4, "TiCl4*": 0.82}}}, "RPBE": {"outcomes": {"50 to 200 °C": "no growth of TiAl", "225 to 250 °C": "etching", "275 to 650 °C": "etching; a dose converts or removes nearly all of the main solid within reach, so the amounts may depend on that assumed depth"}, "°C": [100, 150, 200, 250, 300, 350, 400], "Ti in a cycle": [0, -0.0072, -0.088, -1.4, -7.5, -7.5, -7.5], "Al in a cycle": [0, -0.0072, -0.088, -1.4, -7.5, -7.5, -7.5], "Ti from the precursor alone": [0, 0, 0, 0, -0.019, -0.028, -0.049], "still_changing_in_the_last_cycle": "50 °C", "at_200_°C_where_the_cycles_give_no_growth": {"left_on_each_nm2": {"AlCl*": 0.87, "Al*": 0.67, "H*": 0.38}}}, "rev-vdW-DF2, if every adsorbate crowds every other": {"50 to 75 °C": "no growth of TiAl, with solid TiCl2 favoured", "100 to 250 °C": "no growth of TiAl", "275 to 300 °C": "etching", "325 to 650 °C": "etching; a dose converts or removes nearly all of the main solid within reach, so the amounts may depend on that assumed depth"}, "rev-vdW-DF2, if a metal atom can join or leave the film with one halogen, as at a kink": {"50 to 75 °C": "no growth of TiAl", "100 to 175 °C": "no growth of TiAl; a dose converts or removes nearly all of the main solid within reach, so the amounts may depend on that assumed depth", "200 to 650 °C": "etching; a dose converts or removes nearly all of the main solid within reach, so the amounts may depend on that assumed depth"}}, "one_simulated_cycle": {"about": "Cycle 3 of rev-vdW-DF2's simulation at 400 °C, on each nm². Only the largest amounts are given.", "doses": [{"dose": "TiI4", "gases_given_off_less_taken_up": {"TiI4(g)": -10, "TiI3(g)": 9.6, "AlI3(g)": 1.4, "AlClI2(g)": 0.24, "AlI(g)": 0.12, "TiCl4(g)": 0.068, "AlCl(g)": 0.043}, "left_after_its_purge": {"TiI2*": 2.2, "TiCl2*": 0.64, "TiI3*": 0.51, "AlI*": 0.41, "Al*": 0.15, "I*": 0.1}, "change_in_solids": {"TiAl(s)": -3.3, "TiAl2(s)": 0.3, "Al3Ti(s)": 0.046}}, {"dose": "AlCl3", "gases_given_off_less_taken_up": {"AlCl3(g)": -25, "AlCl(g)": 25, "TiCl4(g)": 7.9, "AlCl2I(g)": 6.6, "[AlCl3]2(g)": -0.29, "AlClI2(g)": 0.0078, "AlHCl2(g)": 0.0075}, "left_after_its_purge": {"Cl*": 8.8}, "change_in_solids": {"TiAl(s)": -4.2, "TiAl2(s)": -0.3, "Al3Ti(s)": -0.046}}, {"dose": "H2", "gases_given_off_less_taken_up": {"HCl(g)": 6.7, "H2(g)": -3.4}, "left_after_its_purge": {"Cl*": 2.1}, "change_in_solids": {}}]}, "simulated_window_up_to_400_°C": {"rev-vdW-DF2": "none", "r²SCAN+rVV10": "none", "optB88-vdW": "none", "RPBE": "none", "agreement": "No functional has one.", "rev-vdW-DF2, if every adsorbate crowds every other": "none", "rev-vdW-DF2, if the steps whose tops weren't found have no barrier": "none", "rev-vdW-DF2, if a metal atom can join or leave the film with one halogen, as at a kink": "none"}}